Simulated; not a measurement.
{"series": "Ions by the loss of O from M(O)H2, in the gas", "what_changes": "the central atom, M", "about": "These values are gathered from the members' own records, and the series may have further members that aren't given here. A pair of members is compared in the methods that have both. The methods disagree on it if two put it in opposite orders, each by more than any stated margin, and it's otherwise too close to tell if one is within that margin. Signs are counted likewise. A percentage is null where the mean size is within the margin. Agreement between methods doesn't show that they're right.", "quantities": [{"quantity": "the threshold at 0 K of dissociative attachment, with the electron on what is lost, in eV", "methods_and_checks": ["A threshold is the least energy that an electron has to bring for the parts at rest, with no barrier or resonance calculated, and a negative one means that the step gives out energy. Single points in PySCF, in a triple-zeta basis with diffuse functions (quadruple zeta for CCSD(T)), on ωB97X-D3(BJ) structures, with a shared spin–orbit shift and, unless the value is vertical, zero-point energy. A member may never have been made. Each ion has the lowest form that any start reached. Other isomers weren't searched for, and may lie lower. Thresholds of attachment aren't checked against measurements."], "members": [{"member": "e⁻ + Ti(O)H2 → TiH2 + O⁻", "note": "ωB97M-V is 0.66 eV from CCSD(T) for this value, so the main value is unsure. CCSD(T) is unsure, since its triples move it by 0.84 eV for this value.", "ωB97M-V": 5.25, "PBE0-D3(BJ)": 5.35, "r²SCAN-D4": 5.71, "B2GP-PLYP-D3(BJ)": 5.84, "CCSD(T)": 5.91}, {"member": "e⁻ + Zr(O)H2 → ZrH2 + O⁻", "ωB97M-V": 6.38, "PBE0-D3(BJ)": 6.31, "r²SCAN-D4": 6.36, "B2GP-PLYP-D3(BJ)": 6.67, "CCSD(T)": 6.7}, {"member": "e⁻ + Hf(O)H2 → HfH2 + O⁻", "note": "In ωB97M-V, HfH2 is a mixture of spins (⟨S²⟩ is 0.32, against 0.00 for a pure singlet), and no energy is corrected for that.", "ωB97M-V": 6.32, "PBE0-D3(BJ)": 6.41, "r²SCAN-D4": 6.53, "B2GP-PLYP-D3(BJ)": 6.68, "CCSD(T)": 6.52}, {"member": "e⁻ + V(O)H2 → VH2 + O⁻", "note": "ωB97M-V is 0.76 eV from CCSD(T) for this value, so the main value is unsure. CCSD(T) is unsure, since its triples move it by 1.05 eV for this value.", "ωB97M-V": 4.51, "PBE0-D3(BJ)": 4.65, "r²SCAN-D4": 5.15, "B2GP-PLYP-D3(BJ)": 5.25, "CCSD(T)": 5.27}, {"member": "e⁻ + Nb(O)H2 → NbH2 + O⁻", "note": "ωB97M-V is 0.38 eV from CCSD(T) for this value, so the main value is unsure.", "ωB97M-V": 6.18, "PBE0-D3(BJ)": 6.18, "r²SCAN-D4": 6.34, "B2GP-PLYP-D3(BJ)": 6.61, "CCSD(T)": 6.56}, {"member": "e⁻ + Ta(O)H2 → TaH2 + O⁻", "note": "The doublet of TaH2 lies too close to its quartet to be sure of its spin.", "ωB97M-V": 6.93, "PBE0-D3(BJ)": 6.93, "r²SCAN-D4": 7.11, "B2GP-PLYP-D3(BJ)": 7.34, "CCSD(T)": 7.21}, {"member": "e⁻ + Mo(O)H2 → MoH2 + O⁻", "ωB97M-V": 4.87, "PBE0-D3(BJ)": 4.8, "r²SCAN-D4": 4.96, "B2GP-PLYP-D3(BJ)": 5.27, "CCSD(T)": 5.17}, {"member": "e⁻ + W(O)H2 → WH2 + O⁻", "ωB97M-V": 6.07, "PBE0-D3(BJ)": 6.0, "r²SCAN-D4": 6.17, "B2GP-PLYP-D3(BJ)": 6.45, "CCSD(T)": 6.28}, {"member": "e⁻ + Ru(O)H2 → RuH2 + O⁻", "note": "ωB97M-V is 0.39 eV from CCSD(T) for this value, so the main value is unsure.", "ωB97M-V": 3.36, "PBE0-D3(BJ)": 3.57, "r²SCAN-D4": 4.01, "B2GP-PLYP-D3(BJ)": 3.93, "CCSD(T)": 3.75}, {"member": "e⁻ + Co(O)H2 → CoH2 + O⁻", "note": "ωB97M-V is 0.74 eV from CCSD(T) for this value, so the main value is unsure. CCSD(T) is unsure, since its triples move it by 1.06 eV for this value. Its own record has more doubts.", "ωB97M-V": 1.21, "PBE0-D3(BJ)": 1.39, "r²SCAN-D4": 2.51, "B2GP-PLYP-D3(BJ)": 0.54, "CCSD(T)": 1.95}, {"member": "e⁻ + Rh(O)H2 → RhH2 + O⁻", "note": "ωB97M-V is 0.37 eV from CCSD(T) for this value, so the main value is unsure.", "ωB97M-V": 1.73, "PBE0-D3(BJ)": 1.96, "r²SCAN-D4": 2.41, "B2GP-PLYP-D3(BJ)": 1.99, "CCSD(T)": 2.1}, {"member": "e⁻ + Ir(O)H2 → IrH2 + O⁻", "ωB97M-V": 2.95, "PBE0-D3(BJ)": 3.11, "r²SCAN-D4": 3.46, "B2GP-PLYP-D3(BJ)": 3.32, "CCSD(T)": 3.12}, {"member": "e⁻ + HCHO → CH2 + O⁻", "ωB97M-V": 6.23, "PBE0-D3(BJ)": 6.12, "r²SCAN-D4": 5.9, "B2GP-PLYP-D3(BJ)": 6.18, "CCSD(T)": 6.22}, {"member": "e⁻ + Si(O)H2 → SiH2 + O⁻", "ωB97M-V": 4.72, "PBE0-D3(BJ)": 4.78, "r²SCAN-D4": 4.95, "B2GP-PLYP-D3(BJ)": 4.93, "CCSD(T)": 4.85}, {"member": "e⁻ + Ge(O)H2 → GeH2 + O⁻", "ωB97M-V": 2.93, "PBE0-D3(BJ)": 3.07, "r²SCAN-D4": 3.21, "B2GP-PLYP-D3(BJ)": 3.24, "CCSD(T)": 3.24}, {"member": "e⁻ + H2NO → NH2 + O⁻", "ωB97M-V": 2.45, "PBE0-D3(BJ)": 2.59, "r²SCAN-D4": 2.43, "B2GP-PLYP-D3(BJ)": 2.33, "CCSD(T)": 2.3}, {"member": "e⁻ + P(O)H2 → PH2 + O⁻", "ωB97M-V": 3.15, "PBE0-D3(BJ)": 3.22, "r²SCAN-D4": 3.27, "B2GP-PLYP-D3(BJ)": 3.21, "CCSD(T)": 3.17}, {"member": "e⁻ + As(O)H2 → AsH2 + O⁻", "ωB97M-V": 1.79, "PBE0-D3(BJ)": 1.94, "r²SCAN-D4": 1.99, "B2GP-PLYP-D3(BJ)": 1.79, "CCSD(T)": 1.89}, {"member": "e⁻ + S(O)H2 → H2S + O⁻", "ωB97M-V": 1.27, "PBE0-D3(BJ)": 1.42, "r²SCAN-D4": 1.42, "B2GP-PLYP-D3(BJ)": 1.3, "CCSD(T)": 1.28}], "agreement": {"margin": 0.05, "all methods": {"on_each_member's_sign": {"agree": 19, "disagree": 0}, "on_each_pair's_order": {"agree": 154, "disagree": 12, "too_close_to_tell": 5}}, "PBE0-D3(BJ) against ωB97M-V": {"on_each_member's_sign": {"agree": 19, "disagree": 0}, "on_each_pair's_order": {"agree": 165, "disagree": 1, "too_close_to_tell": 5}, "mean_difference": 0.0789, "mean_absolute_difference_as_percent_of_the_mean_size": 2.7, "mean_absolute_difference_in_changes_between_members_as_percent_of_their_mean_size": 5.3}, "r²SCAN-D4 against ωB97M-V": {"on_each_member's_sign": {"agree": 19, "disagree": 0}, "on_each_pair's_order": {"agree": 156, "disagree": 10, "too_close_to_tell": 5}, "mean_difference": 0.294, "mean_absolute_difference_as_percent_of_the_mean_size": 8.1, "mean_absolute_difference_in_changes_between_members_as_percent_of_their_mean_size": 16.6}, "B2GP-PLYP-D3(BJ) against ωB97M-V": {"on_each_member's_sign": {"agree": 19, "disagree": 0}, "on_each_pair's_order": {"agree": 162, "disagree": 4, "too_close_to_tell": 5}, "mean_difference": 0.241, "mean_absolute_difference_as_percent_of_the_mean_size": 8.0, "mean_absolute_difference_in_changes_between_members_as_percent_of_their_mean_size": 15.1}, "CCSD(T) against ωB97M-V": {"on_each_member's_sign": {"agree": 19, "disagree": 0}, "on_each_pair's_order": {"agree": 160, "disagree": 7, "too_close_to_tell": 4}, "mean_difference": 0.273, "mean_absolute_difference_as_percent_of_the_mean_size": 7.0, "mean_absolute_difference_in_changes_between_members_as_percent_of_their_mean_size": 12.4}}}, {"quantity": "the threshold at 0 K of dissociative ionisation, in eV", "methods_and_checks": ["A threshold is the least energy that an electron has to bring for the parts at rest, with no barrier or resonance calculated, and a negative one means that the step gives out energy. Single points in PySCF, in a triple-zeta basis with diffuse functions (quadruple zeta for CCSD(T)), on ωB97X-D3(BJ) structures, with a shared spin–orbit shift and, unless the value is vertical, zero-point energy. A member may never have been made. Each ion has the lowest form that any start reached. Other isomers weren't searched for, and may lie lower. The check that follows covers only the members that are marked as within it. On 16 measured thresholds of dissociative ionisation (of halomethanes, three hydrides and three carbonyls), ωB97M-V is off by a mean of 0.25 eV (2.1%), which passes the limit of 3% that was set beforehand, as do its trends."], "members": [{"member": "e⁻ + Ti(O)H2 → TiH2⁺ (rearranged) + O + 2 e⁻", "note": "TiH2⁺ has 1 new H–H contact at a bonding distance (0.77 Å). So this value isn't comparable with an intact ion's. ωB97M-V is 0.79 eV from CCSD(T) for this value, so the main value is unsure. CCSD(T) is unsure, since its triples move it by 1.13 eV for this value.", "ωB97M-V": 13.62, "PBE0-D3(BJ)": 13.57, "r²SCAN-D4": 14.1, "B2GP-PLYP-D3(BJ)": 14.04, "CCSD(T)": 14.41}, {"member": "e⁻ + Zr(O)H2 → ZrH2⁺ + O + 2 e⁻", "note": "CCSD(T) is unsure, since its triples move it by 0.61 eV for this value.", "ωB97M-V": 14.72, "PBE0-D3(BJ)": 14.71, "r²SCAN-D4": 15.01, "B2GP-PLYP-D3(BJ)": 15.0, "CCSD(T)": 15.06}, {"member": "e⁻ + Hf(O)H2 → HfH2⁺ + O + 2 e⁻", "ωB97M-V": 14.86, "PBE0-D3(BJ)": 14.8, "r²SCAN-D4": 15.09, "B2GP-PLYP-D3(BJ)": 15.01, "CCSD(T)": 14.99}, {"member": "e⁻ + V(O)H2 → VH2⁺ (rearranged) + O + 2 e⁻", "note": "VH2⁺ has 1 new H–H contact at a bonding distance (0.77 Å). So this value isn't comparable with an intact ion's. ωB97M-V is 0.75 eV from CCSD(T) for this value, so the main value is unsure. CCSD(T) is unsure, since its triples move it by 1.35 eV for this value. Its own record has more doubts.", "ωB97M-V": 12.8, "PBE0-D3(BJ)": 12.77, "r²SCAN-D4": 13.58, "B2GP-PLYP-D3(BJ)": 13.25, "CCSD(T)": 13.54}, {"member": "e⁻ + Nb(O)H2 → NbH2⁺ (rearranged) + O + 2 e⁻", "note": "NbH2⁺ has 1 new H–H contact at a bonding distance (0.78 Å). So this value isn't comparable with an intact ion's. ωB97M-V is 0.39 eV from CCSD(T) for this value, so the main value is unsure. CCSD(T) is unsure, since its triples move it by 0.83 eV for this value.", "ωB97M-V": 14.67, "PBE0-D3(BJ)": 14.61, "r²SCAN-D4": 15.01, "B2GP-PLYP-D3(BJ)": 15.02, "CCSD(T)": 15.07}, {"member": "e⁻ + Ta(O)H2 → TaH2⁺ + O + 2 e⁻", "note": "CCSD(T) is unsure, since its triples move it by 0.61 eV for this value.", "ωB97M-V": 15.75, "PBE0-D3(BJ)": 15.75, "r²SCAN-D4": 16.08, "B2GP-PLYP-D3(BJ)": 16.02, "CCSD(T)": 15.96}, {"member": "e⁻ + Mo(O)H2 → MoH2⁺ (rearranged) + O + 2 e⁻", "note": "MoH2⁺ has 1 new H–H contact at a bonding distance (0.77 Å). So this value isn't comparable with an intact ion's. CCSD(T) is unsure, since its triples move it by 0.89 eV for this value.", "ωB97M-V": 13.34, "PBE0-D3(BJ)": 13.28, "r²SCAN-D4": 13.77, "B2GP-PLYP-D3(BJ)": 13.6, "CCSD(T)": 13.58}, {"member": "e⁻ + W(O)H2 → WH2⁺ (rearranged) + O + 2 e⁻", "note": "WH2⁺ has 1 new H–H contact at a bonding distance (0.80 Å). So this value isn't comparable with an intact ion's. CCSD(T) is unsure, since its triples move it by 0.72 eV for this value.", "ωB97M-V": 15.85, "PBE0-D3(BJ)": 15.7, "r²SCAN-D4": 16.08, "B2GP-PLYP-D3(BJ)": 16.09, "CCSD(T)": 15.86}, {"member": "e⁻ + Ru(O)H2 → RuH2⁺ (rearranged) + O + 2 e⁻", "note": "RuH2⁺ has 1 new H–H contact at a bonding distance (0.82 Å). So this value isn't comparable with an intact ion's. ωB97M-V is 0.41 eV from CCSD(T) for this value, so the main value is unsure. CCSD(T) is unsure, since its triples move it by 0.94 eV for this value.", "ωB97M-V": 12.15, "PBE0-D3(BJ)": 12.39, "r²SCAN-D4": 13.19, "B2GP-PLYP-D3(BJ)": 12.65, "CCSD(T)": 12.56}, {"member": "e⁻ + Co(O)H2 → CoH2⁺ (rearranged) + O + 2 e⁻", "note": "CoH2⁺ has 1 new H–H contact at a bonding distance (0.79 Å). So this value isn't comparable with an intact ion's. ωB97M-V is 0.81 eV from CCSD(T) for this value, so the main value is unsure. CCSD(T) is unsure, since its triples move it by 1.18 eV for this value. Its own record has more doubts.", "ωB97M-V": 10.01, "PBE0-D3(BJ)": 10.18, "r²SCAN-D4": 11.54, "B2GP-PLYP-D3(BJ)": 8.99, "CCSD(T)": 10.81}, {"member": "e⁻ + Ir(O)H2 → IrH2⁺ + O + 2 e⁻", "note": "CCSD(T) is unsure, since its triples move it by 0.73 eV for this value.", "ωB97M-V": 13.16, "PBE0-D3(BJ)": 13.24, "r²SCAN-D4": 13.76, "B2GP-PLYP-D3(BJ)": 13.49, "CCSD(T)": 13.29}, {"member": "e⁻ + HCHO → CH2⁺ + O + 2 e⁻", "ωB97M-V": 17.98, "PBE0-D3(BJ)": 17.96, "r²SCAN-D4": 17.99, "B2GP-PLYP-D3(BJ)": 17.81, "CCSD(T)": 17.96}, {"member": "e⁻ + Si(O)H2 → SiH2⁺ + O + 2 e⁻", "ωB97M-V": 15.24, "PBE0-D3(BJ)": 15.08, "r²SCAN-D4": 15.31, "B2GP-PLYP-D3(BJ)": 15.21, "CCSD(T)": 15.35}, {"member": "e⁻ + Ge(O)H2 → GeH2⁺ (as loosely held pieces) + O + 2 e⁻", "note": "GeH2⁺ has 2 stretched or broken Ge–H bonds (2.19 Å) and 1 new H–H contact at a bonding distance (0.77 Å). Without the long bonds, its pieces are Ge (Hirshfeld charge +0.82) and H2 (Hirshfeld charge +0.18). So this value isn't comparable with an intact ion's. ωB97M-V is 0.38 eV from CCSD(T) for this value, so the main value is unsure.", "ωB97M-V": 13.14, "PBE0-D3(BJ)": 13.24, "r²SCAN-D4": 13.6, "B2GP-PLYP-D3(BJ)": 13.36, "CCSD(T)": 13.52}, {"member": "e⁻ + H2NO → NH2⁺ + O + 2 e⁻", "ωB97M-V": 15.02, "PBE0-D3(BJ)": 15.05, "r²SCAN-D4": 15.0, "B2GP-PLYP-D3(BJ)": 14.79, "CCSD(T)": 14.82}, {"member": "e⁻ + P(O)H2 → PH2⁺ + O + 2 e⁻", "ωB97M-V": 14.3, "PBE0-D3(BJ)": 14.59, "r²SCAN-D4": 14.92, "B2GP-PLYP-D3(BJ)": 14.38, "CCSD(T)": 14.35}, {"member": "e⁻ + As(O)H2 → AsH2⁺ + O + 2 e⁻", "ωB97M-V": 12.57, "PBE0-D3(BJ)": 12.8, "r²SCAN-D4": 13.15, "B2GP-PLYP-D3(BJ)": 12.51, "CCSD(T)": 12.63}, {"member": "e⁻ + S(O)H2 → H2S⁺ + O + 2 e⁻", "ωB97M-V": 13.12, "PBE0-D3(BJ)": 13.1, "r²SCAN-D4": 13.2, "B2GP-PLYP-D3(BJ)": 12.96, "CCSD(T)": 13.07}], "agreement": {"margin": 0.05, "all methods": {"on_each_member's_sign": {"agree": 18, "disagree": 0}, "on_each_pair's_order": {"agree": 130, "disagree": 11, "too_close_to_tell": 12}}, "PBE0-D3(BJ) against ωB97M-V": {"on_each_member's_sign": {"agree": 18, "disagree": 0}, "on_each_pair's_order": {"agree": 143, "disagree": 0, "too_close_to_tell": 10}, "mean_difference": 0.0289, "mean_absolute_difference_as_percent_of_the_mean_size": 0.7, "mean_absolute_difference_in_changes_between_members_as_percent_of_their_mean_size": 7.5}, "r²SCAN-D4 against ωB97M-V": {"on_each_member's_sign": {"agree": 18, "disagree": 0}, "on_each_pair's_order": {"agree": 139, "disagree": 2, "too_close_to_tell": 12}, "mean_difference": 0.449, "mean_absolute_difference_as_percent_of_the_mean_size": 3.2, "mean_absolute_difference_in_changes_between_members_as_percent_of_their_mean_size": 21.3}, "B2GP-PLYP-D3(BJ) against ωB97M-V": {"on_each_member's_sign": {"agree": 18, "disagree": 0}, "on_each_pair's_order": {"agree": 142, "disagree": 5, "too_close_to_tell": 6}, "mean_difference": 0.104, "mean_absolute_difference_as_percent_of_the_mean_size": 2.1, "mean_absolute_difference_in_changes_between_members_as_percent_of_their_mean_size": 18.7}, "CCSD(T) against ωB97M-V": {"on_each_member's_sign": {"agree": 18, "disagree": 0}, "on_each_pair's_order": {"agree": 138, "disagree": 9, "too_close_to_tell": 6}, "mean_difference": 0.252, "mean_absolute_difference_as_percent_of_the_mean_size": 2.0, "mean_absolute_difference_in_changes_between_members_as_percent_of_their_mean_size": 16.9}}}, {"quantity": "the threshold at 0 K of dissociative attachment, with the electron on what remains, in eV", "methods_and_checks": ["A threshold is the least energy that an electron has to bring for the parts at rest, with no barrier or resonance calculated, and a negative one means that the step gives out energy. Single points in PySCF, in a triple-zeta basis with diffuse functions (quadruple zeta for CCSD(T)), on ωB97X-D3(BJ) structures, with a shared spin–orbit shift and, unless the value is vertical, zero-point energy. A member may never have been made. Each ion has the lowest form that any start reached. Other isomers weren't searched for, and may lie lower. Thresholds of attachment aren't checked against measurements."], "members": [{"member": "e⁻ + Ti(O)H2 → TiH2⁻ + O", "note": "ωB97M-V is 0.53 eV from CCSD(T) for this value, so the main value is unsure. CCSD(T) is unsure, since its triples move it by 1.00 eV for this value. Its own record has more doubts.", "ωB97M-V": 6.18, "PBE0-D3(BJ)": 6.06, "r²SCAN-D4": 6.52, "B2GP-PLYP-D3(BJ)": 6.71, "CCSD(T)": 6.71}, {"member": "e⁻ + Zr(O)H2 → ZrH2⁻ + O", "note": "In the reference determinant of B2GP-PLYP-D3(BJ), ZrH2⁻ is a mixture of spins (⟨S²⟩ is 1.32, against 0.75 for a pure doublet), which makes B2GP-PLYP-D3(BJ) less sure.", "ωB97M-V": 7.15, "PBE0-D3(BJ)": 7.07, "r²SCAN-D4": 7.22, "B2GP-PLYP-D3(BJ)": 7.47, "CCSD(T)": 7.23}, {"member": "e⁻ + Hf(O)H2 → HfH2⁻ + O", "note": "In the reference determinant of B2GP-PLYP-D3(BJ), HfH2⁻ is a mixture of spins (⟨S²⟩ is 1.10, against 0.75 for a pure doublet), which makes B2GP-PLYP-D3(BJ) less sure.", "ωB97M-V": 7.26, "PBE0-D3(BJ)": 7.19, "r²SCAN-D4": 7.39, "B2GP-PLYP-D3(BJ)": 7.54, "CCSD(T)": 7.24}, {"member": "e⁻ + V(O)H2 → VH2⁻ + O", "note": "ωB97M-V is 0.68 eV from CCSD(T) for this value, so the main value is unsure. CCSD(T) is unsure, since its triples move it by 1.15 eV for this value.", "ωB97M-V": 5.28, "PBE0-D3(BJ)": 5.24, "r²SCAN-D4": 5.88, "B2GP-PLYP-D3(BJ)": 5.96, "CCSD(T)": 5.96}, {"member": "e⁻ + Nb(O)H2 → NbH2⁻ + O", "note": "CCSD(T) is unsure, since its triples move it by 0.62 eV for this value.", "ωB97M-V": 6.71, "PBE0-D3(BJ)": 6.49, "r²SCAN-D4": 6.72, "B2GP-PLYP-D3(BJ)": 7.13, "CCSD(T)": 6.96}, {"member": "e⁻ + Ta(O)H2 → TaH2⁻ + O", "note": "The methods disagree on the spin of TaH2⁻: the quintet is lower in PBE0-D3(BJ) and r²SCAN-D4, by up to 0.20 eV. The relaxed TaH2⁻ is taken as the triplet in every method. In the reference determinant of B2GP-PLYP-D3(BJ), TaH2⁻ is a mixture of spins (⟨S²⟩ is 2.36, against 2.00 for a pure triplet), which makes B2GP-PLYP-D3(BJ) less sure.", "ωB97M-V": 7.49, "PBE0-D3(BJ)": 7.5, "r²SCAN-D4": 7.82, "B2GP-PLYP-D3(BJ)": 7.9, "CCSD(T)": 7.55}, {"member": "e⁻ + Mo(O)H2 → MoH2⁻ + O", "note": "CCSD(T) is unsure, since its triples move it by 0.70 eV for this value.", "ωB97M-V": 5.33, "PBE0-D3(BJ)": 5.18, "r²SCAN-D4": 5.48, "B2GP-PLYP-D3(BJ)": 5.71, "CCSD(T)": 5.49}, {"member": "e⁻ + W(O)H2 → WH2⁻ + O", "ωB97M-V": 6.8, "PBE0-D3(BJ)": 6.62, "r²SCAN-D4": 6.94, "B2GP-PLYP-D3(BJ)": 7.19, "CCSD(T)": 6.87}, {"member": "e⁻ + Ru(O)H2 → RuH2⁻ + O", "note": "CCSD(T) is unsure, since its triples move it by 0.74 eV for this value.", "ωB97M-V": 3.77, "PBE0-D3(BJ)": 4.07, "r²SCAN-D4": 4.65, "B2GP-PLYP-D3(BJ)": 4.33, "CCSD(T)": 4.07}, {"member": "e⁻ + Co(O)H2 → CoH2⁻ + O", "note": "ωB97M-V is 0.75 eV from CCSD(T) for this value, so the main value is unsure. CCSD(T) is unsure, since its triples move it by 0.83 eV for this value. Its own record has more doubts.", "ωB97M-V": 1.22, "PBE0-D3(BJ)": 1.39, "r²SCAN-D4": 2.34, "B2GP-PLYP-D3(BJ)": 0.34, "CCSD(T)": 1.97}, {"member": "e⁻ + Ir(O)H2 → IrH2⁻ + O", "note": "The methods disagree on the spin of IrH2⁻: the triplet is lower in ωB97M-V, by up to 0.03 eV. The relaxed IrH2⁻ is taken as the singlet in every method.", "ωB97M-V": 3.68, "PBE0-D3(BJ)": 3.65, "r²SCAN-D4": 4.04, "B2GP-PLYP-D3(BJ)": 3.67, "CCSD(T)": 3.44}, {"member": "e⁻ + HCHO → CH2⁻ + O", "ωB97M-V": 7.05, "PBE0-D3(BJ)": 6.94, "r²SCAN-D4": 6.86, "B2GP-PLYP-D3(BJ)": 7.0, "CCSD(T)": 6.98}, {"member": "e⁻ + Si(O)H2 → SiH2⁻ + O", "ωB97M-V": 5.21, "PBE0-D3(BJ)": 4.91, "r²SCAN-D4": 5.06, "B2GP-PLYP-D3(BJ)": 5.28, "CCSD(T)": 5.17}, {"member": "e⁻ + Ge(O)H2 → GeH2⁻ + O", "ωB97M-V": 3.39, "PBE0-D3(BJ)": 3.28, "r²SCAN-D4": 3.41, "B2GP-PLYP-D3(BJ)": 3.59, "CCSD(T)": 3.57}, {"member": "e⁻ + H2NO → NH2⁻ + O", "ωB97M-V": 3.25, "PBE0-D3(BJ)": 3.42, "r²SCAN-D4": 3.39, "B2GP-PLYP-D3(BJ)": 3.06, "CCSD(T)": 2.97}, {"member": "e⁻ + P(O)H2 → PH2⁻ + O", "ωB97M-V": 3.39, "PBE0-D3(BJ)": 3.45, "r²SCAN-D4": 3.63, "B2GP-PLYP-D3(BJ)": 3.48, "CCSD(T)": 3.35}, {"member": "e⁻ + As(O)H2 → AsH2⁻ + O", "ωB97M-V": 2.07, "PBE0-D3(BJ)": 2.14, "r²SCAN-D4": 2.32, "B2GP-PLYP-D3(BJ)": 2.04, "CCSD(T)": 2.06}], "agreement": {"margin": 0.05, "all methods": {"on_each_member's_sign": {"agree": 17, "disagree": 0}, "on_each_pair's_order": {"agree": 126, "disagree": 6, "too_close_to_tell": 4}}, "PBE0-D3(BJ) against ωB97M-V": {"on_each_member's_sign": {"agree": 17, "disagree": 0}, "on_each_pair's_order": {"agree": 132, "disagree": 1, "too_close_to_tell": 3}, "mean_difference": -0.0371, "mean_absolute_difference_as_percent_of_the_mean_size": 2.6, "mean_absolute_difference_in_changes_between_members_as_percent_of_their_mean_size": 7.7}, "r²SCAN-D4 against ωB97M-V": {"on_each_member's_sign": {"agree": 17, "disagree": 0}, "on_each_pair's_order": {"agree": 131, "disagree": 1, "too_close_to_tell": 4}, "mean_difference": 0.261, "mean_absolute_difference_as_percent_of_the_mean_size": 6.0, "mean_absolute_difference_in_changes_between_members_as_percent_of_their_mean_size": 16.0}, "B2GP-PLYP-D3(BJ) against ωB97M-V": {"on_each_member's_sign": {"agree": 17, "disagree": 0}, "on_each_pair's_order": {"agree": 132, "disagree": 2, "too_close_to_tell": 2}, "mean_difference": 0.186, "mean_absolute_difference_as_percent_of_the_mean_size": 6.4, "mean_absolute_difference_in_changes_between_members_as_percent_of_their_mean_size": 17.2}, "CCSD(T) against ωB97M-V": {"on_each_member's_sign": {"agree": 17, "disagree": 0}, "on_each_pair's_order": {"agree": 130, "disagree": 2, "too_close_to_tell": 4}, "mean_difference": 0.139, "mean_absolute_difference_as_percent_of_the_mean_size": 4.4, "mean_absolute_difference_in_changes_between_members_as_percent_of_their_mean_size": 14.2}}}]}